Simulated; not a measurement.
{"formula": "CuP2", "space_group": "P2_1/c", "property": "relaxed structure and ground state", "method": {"name": "SCAN", "program": "VASP 6.6.1", "in_general": "The crystal is relaxed with density functional theory in VASP, a plane-wave PAW code, using SCAN, a meta-GGA functional, with spin. DFT starts from a learned potential's guess (PET-MAD or PET-OMat) where that lies near the starting structure, and from the starting structure too where the guess goes far. A few collinear magnetic orders are tried wherever a moment survives, and the relaxation keeps the starting symmetry unless such an order lowers it. All this is at 0 K, for perfectly ordered crystals, without zero-point energy, spin–orbit coupling, a Hubbard U or long-range dispersion forces. VASP gives the energies, forces and stresses, and our own optimiser moves the atoms and the cell, with the stress corrected for the finite cutoff."}, "values": {"volume_Å3_per_atom": 15.81, "density_g_per_cm3": 4.39, "formation_energy_eV_per_atom": -0.161, "band_gap_eV": 1.06, "least_direct_gap_eV": 1.08, "magnetic_order": "none"}, "structure": {"cell": {"a": 5.748, "b": 4.771, "c": 7.488, "beta": 112.44}, "sites": [["Cu", "4e", 0.145, 0.0404, 0.4201], ["P", "4e", 0.2448, 0.7195, 0.7003], ["P", "4e", 0.4072, 0.1165, 0.0805]], "relaxed_in": "SCAN", "starting_structure": "a measured one from the Crystallography Open Database", "before_relaxation": {"space_group": "P2_1/c", "cell": {"a": 5.802, "b": 4.807, "c": 7.525, "beta": 112.68}, "sites": [["Cu", "4e", 0.1435, 0.0395, 0.4158], ["P", "4e", 0.2493, 0.7212, 0.6989], ["P", "4e", 0.4066, 0.1147, 0.0805]]}}, "measured": ["Measured at an unlisted temperature: a = 5.802 Å, b = 4.807 Å, c = 7.525 Å and β = 112.68° (Acta Chemica Scandinavica 19, 229, 1965; COD 1541349). The relaxed volume is 2.0% smaller. In the measured cell, the relaxed fractional coordinates put every atom within 0.04 Å of its measured place."], "notes_on_the_results": {"notes": ["Relaxed CuP₂: space group P2_1/c, 12 atoms in the primitive cell, 15.81 Å³ per atom, 4.39 g/cm³", "Neighbours: Cu has 4 P at 2.24 to 2.48 Å and 1 Cu at 2.43 Å [CuP₄, with angles of 96 to 120°; 1 more P at 3.27 Å]. P1 has 2 P at 2.19 and 2.21 Å and 3 Cu (1 at 2.30, 1 at 2.37 and 1 at 2.48 Å). P2 has 3 P (2 at 2.19 and 1 at 2.21 Å) and 1 Cu at 2.24 Å.", "Formation energy: −0.161 eV per atom, from fcc Cu (space group Fm-3m) and black P (space group Cmce; measured enthalpies start from red P or else from white P, which lies higher).", "Magnetism: no moments survive from a start with parallel spins.", "Band gap (SCAN): 1.06 eV, indirect, from a point near k = (0.04, 0.33, −0.02) to a point near k = (0.07, 0, 0.19). The least direct gap is 1.08 eV, at a point near k = (0, 0, 0.2). Here k is in the reciprocal axes of the conventional cell."]}, "run_times": {"this_calculation": ["VASP, SCAN single point (12 atoms, 24 k-points, spin-polarised, light settings): 2.6 min on 4 vCPUs (Intel Xeon).", "VASP, SCAN single point (12 atoms, 120 k-points): 2.1 min on 16 vCPUs (AMD EPYC).", "The learned potential PET-OMat, finite-difference Hessian to precondition DFT's relaxation, 2 runs (12 atoms): 9 s each on 4 vCPUs (Intel Xeon).", "VASP, SCAN relaxation, 2 runs (12 atoms): 5.4 min (24 k-points, 4 steps) and 5.4 min (120 k-points, 3 steps) on 16 vCPUs (AMD EPYC).", "VASP, SCAN single point with band energies (12 atoms, 48 k-points, bands at 242 k-points): 6.6 min on 16 vCPUs (AMD EPYC).", "Together these used 5.4 vCPU-hours."]}}